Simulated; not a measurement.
{"formula": "Rb3CrF7", "space_group": "P4/mbm", "property": "effective masses", "method": {"name": "r²SCAN+U without spin–orbit coupling or phonons, as the bare bands' conductivity masses, averaged over each edge's carriers at 300 K", "program": "The DFT code and BoltzTraP2 26.3.1"}, "notes": ["A carrier's mass is the harmonic mean over directions.", "The distance to the next band is the least at one k-point, among the states within 0.1 eV of the edge.", "The moments are held in their order, which a real crystal may have lost at 300 K. Another order, even of nearly the same energy, can halve or double a heavy mass.", "Values are capped at 50 mₑ. A heavier mass is only rough, and the interpolation's noise can make it far too light.", "These masses can depend strongly on the U, and with the same U two codes differed by a quarter in one of our tests. Real carriers in such a crystal may hop as small polarons, which are left out.", "The remaining notes are on the crystal's structure and ground state.", "In our tests on five chlorides and bromides, the gap in r²SCAN with a U was up to 1.5 eV too narrow. We have tested no fluoride, whose gap may be several eV too narrow.", "r²SCAN+U can choose the wrong magnetic order, or give one to a crystal that really has none."], "caution": "Some of these results are doubtful; see the notes after them.", "structure": {"cell": {"a": 8.054, "c": 5.835}, "sites": [["Rb", "2a", 0, 0, 0], ["Rb", "4h", 0.1909, 0.6909, 0.5], ["Cr", "2d", 0, 0.5, 0], ["F", "2b", 0, 0, 0.5], ["F", "4g", 0.1632, 0.6632, 0], ["F", "8k", 0.3891, 0.8891, 0.2222]], "relaxed_in": "r²SCAN+U (U = 1 eV on Cr)", "starting_structure": "a measured one from the Crystallography Open Database"}, "values": {"electron_mass_mₑ": 26, "electron_masses_by_direction_mₑ": {"in the ab plane": "over 50", "along c": 8.9}, "electron_density_of_states_mass_mₑ": 16, "effective_density_of_conduction_states_at_300_K_per_cm3": 1.5e+21, "conduction_bottom_at": "Γ", "distance_to_the_next_conduction_band_of_its_spin_eV": 1.43, "hole_mass_mₑ": 6.0, "hole_masses_by_direction_mₑ": {"in the ab plane": 6.5, "along c": 5.3}, "hole_density_of_states_mass_mₑ": 27, "effective_density_of_valence_states_at_300_K_per_cm3": 3.5e+21, "valence_top_at": "Γ", "distance_to_the_next_valence_band_of_its_spin_eV": 0.0}, "ground_state": {"method": "r²SCAN+U", "program": "dft", "energy_above_hull_meV_per_atom": 2, "magnetic_order": "antiferromagnetic", "kind_of_order_is_decided_in_this_method": false}, "notes_on_the_results": {"notes": ["Electrons, whose edge lies at Γ: 660 mₑ in the ab plane and 8.87 along c, with a harmonic mean of 25.9. Their density-of-states mass, with all bands and valleys, is 15.6 mₑ. At the edge's own wavevector, the next band of its spin lies 1.44 eV higher. Among the states within 0.1 eV of the edge, that vertical distance falls to about 1.43 eV.", "Three bands of one spin meet at the valence top.", "The gap of these bands, 1.04 eV, is well under HSE06's, 2.66, but HSE06 can overstate the gaps of such compounds, so either may be the nearer.", "The remaining notes are on the crystal's structure and ground state.", "The magnetic order is undecided, since the lowest states are too close to rank with confidence."], "on_the_method": {"known_error": "We have no test on magnets or on bands as narrow as its electrons' and holes', whose masses depend strongly on the functional and the U, and whose real carriers often hop as small polarons."}}, "run_times": {"this_property": ["r²SCAN+U single point with band energies, 6 runs (22 atoms, 175 k-points, spin-polarised): from 19 s (bands at 36 k-points) to 61 s (bands at 320 k-points) on 16 vCPUs (AMD EPYC), summing to 4.3 min.", "BoltzTraP2, band interpolation and Boltzmann transport (22 atoms, 18 bands, 519 irreducible k-points): 7 s on 4 vCPUs (AMD EPYC).", "Together these used 70 vCPU-minutes."]}}